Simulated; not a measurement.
{"formula": "TiCu5Zn4", "space_group": "P4/mmm", "property": "electric field gradients and quadrupole couplings", "method": {"name": "r²SCAN", "program": "dft", "known_error": "In our tests on 74 crystals, none a known magnet or with a U, 83 quadrupole couplings lay typically 10% from the measured ones, but small ones can be far off, and in four salts with nearly degenerate d orbitals Fe's Mössbauer splittings were mostly 1.6 to 3 times too large."}, "notes": ["The gradients are for atoms at rest. Vzz is the tensor's principal value of largest size. A coupling is the size of eQVzz/h, for the isotope's tabulated quadrupole moment Q (Stone, IAEA, INDC(NDS)-0833, 2021). A site's number counts its element's sites in the structure's order.", "The gradients are those of the magnetic state, whose order, uneven filling of the orbitals or slight distortion can give a site a gradient or an asymmetry that the structure's symmetry forbids. Where it makes a site's atoms differ, the largest is given. An NQR line leaves out the hyperfine field of that order, which would split it.", "The remaining notes are on the crystal's structure and ground state.", "r²SCAN can give a metal moments that are too large, or that the real one lacks, and can choose the wrong order."], "caution": "Some of these results are doubtful; see the notes after them.", "structure": {"cell": {"a": 2.851, "c": 15.75}, "sites": [["Ti", "1a", 0, 0, 0], ["Cu", "1d", 0.5, 0.5, 0.5], ["Cu", "2h", 0.5, 0.5, 0.1126], ["Cu", "2h", 0.5, 0.5, 0.306], ["Zn", "2g", 0, 0, 0.208], ["Zn", "2g", 0, 0, 0.4031]], "relaxed_in": "r²SCAN", "starting_structure": "a calculated one from the Alexandria database"}, "values": {"sites": {"Ti": {"Vzz_1e21_V_per_m2": 1.88, "asymmetry": 0.0, "isotope": "49Ti", "quadrupole_coupling_size_MHz": 11.2, "highest_NQR_line_MHz": 2.4}, "Cu1": {"Vzz_1e21_V_per_m2": 1.05, "asymmetry": 0.0, "Vzz_axis": "along c", "isotope": "63Cu", "quadrupole_coupling_size_MHz": 5.6, "highest_NQR_line_MHz": 2.8}, "Cu2": {"Vzz_1e21_V_per_m2": -0.62, "asymmetry": 0.0, "Vzz_axis": "along c", "isotope": "63Cu", "quadrupole_coupling_size_MHz": 3.3, "highest_NQR_line_MHz": 1.65}, "Cu3": {"Vzz_1e21_V_per_m2": 0.4, "asymmetry": 0.0, "Vzz_axis": "along c", "isotope": "63Cu", "quadrupole_coupling_size_MHz": 2.11, "highest_NQR_line_MHz": 1.05}, "Zn1": {"Vzz_1e21_V_per_m2": null}, "Zn2": {"Vzz_1e21_V_per_m2": 0.08, "asymmetry": 0.0, "isotope": "67Zn", "quadrupole_coupling_size_MHz": 0.222, "highest_NQR_line_MHz": 0.067}}}, "ground_state": {"method": "r²SCAN", "program": "dft", "energy_above_hull_meV_per_atom": 31, "magnetic_order": "antiferromagnetic", "kind_of_order_is_decided_in_this_method": false}, "notes_on_the_results": {"notes": ["In 10²¹ V/m², Vzz comes out as under 0.005 in size at Zn1. That isn't given as a value, since it changes much with the k-points.", "At Cu1, a coarser mesh of k-points changes the gradient by 8%.", "By Löwdin's projections, Cu1's d orbitals hold 9.83 electrons, and dxy + dx²−y² − (dxz + dyz)/2 − dz² is 0.00, with z along the axis of Vzz; Cu2's d orbitals hold 9.74 electrons, and dxy + dx²−y² − (dxz + dyz)/2 − dz² is +0.01, with z along the axis of Vzz; Cu3's d orbitals hold 9.82 electrons, and dxy + dx²−y² − (dxz + dyz)/2 − dz² is 0.00, with z along the axis of Vzz. These counts move charge from anions to cations, so they compare only between sites with like neighbours, and to about 0.03 electron. A positive imbalance makes Vzz more positive, but uneven p orbitals, which aren't counted, often outweigh it.", "At Ti and Zn2, a coarser mesh of k-points may change the gradient by up to a quarter, or by 0.04 × 10²¹ V/m² where it is small.", "The remaining notes are on the crystal's structure and ground state.", "The magnetic order is undecided, since the lowest states are too close to rank with confidence."]}, "run_times": {"this_property": ["r²SCAN single point with electric field gradients, 2 runs (20 atoms, spin-polarised): 41 s (324 k-points) and 67 s (722 k-points) on 16 vCPUs (AMD EPYC).", "r²SCAN single point (20 atoms, 338 k-points, spin-polarised): 57 s on 16 vCPUs (AMD EPYC).", "Together these used 44 vCPU-minutes."]}}